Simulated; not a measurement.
{"material": "amorphous SiO₂/largely crystalline HfO₂ with an oxide layer of 50% Eu and 50% Zr", "family": "dipole layers between amorphous silica and largely crystalline hafnia", "design": {"dopant": "Zr", "codopant": "Eu", "share": 50}, "added_cations_1e14_per_cm2": {"Eu": 3.63, "Zr": 3.63}, "method": "Learned potentials made this structure. NEP89 quenched the two films, and PET-MAD relaxed them, and then, with every mass set to 25 u, melted the middle of the stack at 5000 K, held it at 3200 K for 4.5 ps, cooled it to 1400 K in 9 ps and then to 100 K, and relaxed it. r²SCAN in VASP at 420 eV (PAW, Γ point, dipole correction) then relaxed it for up to 12 steps, towards 0.12 eV/Å. Atoms tagged 0 stayed where the potentials put them, and those tagged 2 moved as one body. A threshold shift is the vacuum step of a blank, which is the same stack with a layer of HfO₂, less this stack's. The learned potential is poor for open 4f shells, so it melted Y in place of Eu, and only the DFT relaxation tells the two apart. There Eu is trivalent, with its 4f electrons held in the core, so their levels are left out of the gap. Our DFT code has no PAW file of Eu, Gd or Yb with 4f in the core, so VASP calculated these cells. The undoped ones are our DFT code's.", "check_against_measurements": "This method missed its check: for six elements, differences between mean shifts were 0.32 V off, where 0.25 was allowed and predicting no change gives 0.44. That supports a large change's direction, and not its size. The other quantities are unchecked. No measured shift was compared for Eu. No measured shift was compared for Zr.", "limits": "There is no silicon channel, gate metal or fixed charge, and the layer was put at the interface by hand. The potentials have no explicit long-range electrostatics. PET-MAD's energies favour large dipoles more than r²SCAN's do, so it probably exaggerates differences between layers. The slab's free faces can set its gap. The melt's height is fixed by an assumed volume for each oxide, which the added thickness mostly repeats.", "note": "This is one small glass. Its step scatters from glass to glass by 0.6 to 1.2 V, depending on the layer, so only the mean of many is a prediction. A state's shares are of its weight inside VASP's PAW spheres, and another division would give other shares.", "zero_of_the_shifts": "The blank only adds HfO₂ to HfO₂, which should shift nothing, yet its vacuum step lies 0.26 ± 0.05 V from that of the stack with no layer, for an unknown cause. So the zero of these shifts is unsure by about that much, and those from the blank were mostly more negative than the measured ones.", "threshold_shift_of_all_cells_V": {"mean": -0.274, "standard_error": 0.07, "cells": 127, "mean_from_the_stack_with_no_layer": -0.013}, "r2SCAN": {"vacuum_step_hafnia_less_silica_eV": -1.735, "slab_gap_eV": 4.235, "highest_filled_state_shares": {"Si": 0.0, "O": 0.91, "Hf": 0.08, "Eu": 0.0, "Zr": 0.0}, "lowest_empty_state_shares": {"Si": 0.0, "O": 0.15, "Hf": 0.85, "Eu": 0.0, "Zr": 0.0}, "threshold_shift_V": -0.197, "largest_force_left_eV_per_angstrom": 0.188, "dopants": {"Eu": {"effective_coordination_number": 4.71, "oxygen_bond_angstrom": 2.263, "share_of_its_oxygens_on_Si": 0.47, "share_of_its_oxygens_on_Hf": 0.53}, "Zr": {"effective_coordination_number": 5.49, "oxygen_bond_angstrom": 2.094, "share_of_its_oxygens_on_Si": 0.2, "share_of_its_oxygens_on_Hf": 0.8}}, "Si_O_Si_bridges": 40, "oxygens_on_one_Si": 15, "O_O_bonds": 0}, "structure_from_the_learned_potentials": {"cell_angstrom": [10.5, 10.5, 29.0], "elements": "Si O O O O Si Si O O O Si O Si O O Si Si O Si Si O O O O O O O Si O O Si O O O O O O O Si O Si Si O O Si O Si O O O O Si O O O O Si O O O Si O O Si O O Si O O Si Si Si O Hf Hf O O O O O O O O Hf O Hf O O O O O Hf O Hf O Hf O O O O O Hf Hf O O Hf Hf O O O O O Hf Hf O O O O Hf Hf O O O O Hf Hf O O O O Hf Hf O O Hf Hf O Hf Hf O O O Hf O O Eu O O O O Zr O Eu Eu O O O O O Zr O Zr Eu O O Zr", "tags": "0000010110110111001010101011001011000011011001010110110111100001101001002212221211111122212121211221211122121112221111221221121112222221122122111111111111111111111111", "positions_angstrom": [[2.89, 8.423, 5.701], [7.888, 6.806, 6.049], [8.286, 2.009, 7.028], [9.665, 8.575, 5.553], [4.387, 8.602, 5.126], [9.363, 2.535, 14.171], [6.776, 9.222, 8.583], [4.248, 3.911, 9.291], [1.553, 7.24, 13.134], [8.072, 8.752, 7.719], [2.163, 1.196, 11.59], [8.372, 6.552, 10.796], [1.938, 3.24, 6.768], [8.073, 1.597, 13.862], [0.855, 8.951, 14.975], [9.447, 5.907, 9.792], [1.843, 8.073, 8.242], [3.144, 2.26, 6.288], [6.565, 1.139, 13.555], [1.388, 6.0, 6.243], [5.742, 2.19, 10.543], [4.971, 0.527, 5.536], [4.579, 10.174, 10.472], [1.742, 9.541, 5.344], [7.462, 3.906, 11.613], [8.966, 5.626, 8.238], [0.24, 6.865, 9.948], [1.215, 7.384, 14.743], [0.643, 9.047, 7.701], [0.4, 2.81, 6.464], [9.973, 0.938, 10.107], [2.182, 4.626, 6.005], [6.326, 8.175, 9.703], [2.33, 6.991, 15.931], [7.006, 9.18, 5.291], [5.868, 2.868, 5.98], [1.496, 6.551, 7.774], [10.315, 5.756, 5.945], [3.489, 9.033, 10.866], [6.958, 0.152, 9.418], [8.16, 8.385, 6.124], [5.954, 3.44, 11.877], [5.97, 0.335, 14.793], [10.125, 0.452, 6.073], [8.85, 5.644, 6.614], [2.954, 1.998, 10.398], [0.329, 9.528, 6.163], [2.348, 8.44, 9.767], [4.987, 1.571, 8.04], [8.774, 1.942, 10.605], [4.065, 7.726, 11.596], [9.874, 1.693, 7.045], [0.641, 1.435, 11.142], [9.784, 9.889, 10.436], [2.157, 7.042, 5.266], [6.536, 0.25, 12.163], [5.992, 0.436, 10.666], [9.758, 4.385, 10.35], [9.714, 3.315, 12.783], [5.635, 9.435, 7.456], [4.702, 1.822, 6.447], [6.578, 3.609, 8.342], [3.113, 8.473, 7.318], [8.996, 3.383, 11.33], [0.101, 1.585, 14.607], [1.97, 3.516, 8.353], [2.722, 3.519, 9.78], [10.328, 1.296, 8.53], [8.047, 4.34, 6.15], [5.359, 2.821, 9.001], [7.188, 3.207, 6.872], [5.518, 9.542, 5.842], [3.432, 2.215, 22.047], [10.431, 0.744, 23.44], [1.706, 7.816, 18.213], [6.927, 2.214, 22.051], [5.176, 4.702, 23.816], [5.182, 7.143, 23.867], [5.116, 8.829, 20.208], [5.183, 9.951, 23.813], [2.75, 4.558, 14.263], [8.743, 8.955, 20.264], [0.332, 9.235, 17.804], [10.35, 10.137, 19.65], [8.699, 9.873, 15.828], [10.259, 4.999, 19.742], [10.428, 4.742, 21.859], [10.426, 7.466, 22.054], [10.436, 9.993, 21.855], [8.699, 3.512, 20.241], [1.684, 9.948, 23.81], [3.499, 10.457, 19.727], [3.429, 4.743, 21.861], [5.068, 7.846, 18.395], [10.429, 2.217, 22.053], [7.026, 4.93, 19.78], [3.94, 2.808, 15.871], [3.43, 7.463, 22.057], [8.677, 4.702, 23.815], [1.373, 3.778, 16.346], [6.934, 7.462, 22.048], [2.294, 2.51, 14.861], [6.549, 6.477, 15.463], [3.398, 1.394, 18.335], [1.684, 1.89, 23.863], [3.432, 0.744, 23.438], [3.598, 4.932, 19.751], [8.675, 7.146, 23.874], [8.637, 0.914, 19.855], [1.52, 0.851, 19.781], [10.208, 1.215, 17.838], [3.436, 9.988, 21.856], [6.93, 5.996, 23.444], [8.678, 3.332, 22.342], [3.362, 3.925, 18.068], [5.753, 8.098, 16.316], [5.337, 0.864, 19.75], [8.61, 6.067, 19.762], [6.928, 0.746, 23.442], [8.679, 8.582, 22.339], [5.14, 3.686, 20.172], [1.677, 4.698, 23.815], [8.683, 9.955, 23.807], [0.493, 6.192, 18.216], [9.88, 5.085, 16.414], [1.679, 8.579, 22.339], [7.054, 3.701, 18.193], [5.499, 6.169, 19.436], [2.214, 4.543, 10.872], [5.177, 1.895, 23.869], [5.178, 3.334, 22.342], [5.182, 8.58, 22.34], [1.673, 7.141, 23.869], [6.93, 9.992, 21.858], [10.425, 5.994, 23.445], [6.985, 10.204, 19.821], [8.153, 6.007, 16.495], [1.68, 3.332, 22.339], [3.426, 5.994, 23.446], [6.786, 9.007, 18.262], [8.677, 1.895, 23.869], [6.931, 4.74, 21.86], [8.573, 2.345, 18.466], [3.456, 9.096, 18.182], [0.024, 6.348, 15.067], [0.414, 8.359, 11.346], [7.06, 1.1, 17.598], [1.531, 8.619, 20.091], [10.018, 3.789, 18.134], [1.84, 1.112, 16.35], [6.899, 9.947, 16.373], [1.698, 3.992, 20.091], [3.043, 5.678, 12.412], [5.158, 2.507, 17.841], [5.127, 5.329, 16.143], [9.074, 3.583, 15.361], [5.717, 2.492, 13.148], [2.573, 1.738, 13.03], [3.291, 6.506, 18.428], [0.136, 10.456, 16.048], [5.078, 4.762, 11.785], [3.184, 5.025, 16.235], [6.364, 6.803, 11.402], [6.568, 6.769, 13.565], [2.355, 10.008, 11.626], [1.653, 2.283, 18.043]]}, "structure_after_r2SCAN": {"cell_angstrom": [10.5, 10.5, 29.0], "elements": "Si O O O O Si Si O O O Si O Si O O Si Si O Si Si O O O O O O O Si O O Si O O O O O O O Si O Si Si O O Si O Si O O O O Si O O O O Si O O O Si O O Si O O Si O O Si Si Si O Hf Hf O O O O O O O O Hf O Hf O O O O O Hf O Hf O Hf O O O O O Hf Hf O O Hf Hf O O O O O Hf Hf O O O O Hf Hf O O O O Hf Hf O O O O Hf Hf O O Hf Hf O Hf Hf O O O Hf O O Eu O O O O Zr O Eu Eu O O O O O Zr O Zr Eu O O Zr", "tags": "0000010110110111001010101011001011000011011001010110110111100001101001002212221211111122212121211221211122121112221111221221121112222221122122111111111111111111111111", "positions_angstrom": [[2.89, 8.423, 5.701], [7.888, 6.806, 6.049], [8.286, 2.009, 7.028], [9.665, 8.575, 5.553], [4.387, 8.602, 5.126], [9.138, 2.684, 14.104], [6.776, 9.222, 8.583], [4.22, 3.905, 9.303], [1.385, 7.392, 13.013], [8.072, 8.752, 7.719], [2.087, 1.176, 11.548], [8.553, 6.746, 10.817], [1.938, 3.24, 6.768], [7.877, 1.709, 13.832], [0.673, 9.124, 14.822], [9.512, 5.94, 9.746], [1.843, 8.073, 8.242], [3.144, 2.26, 6.288], [6.378, 1.248, 13.505], [1.388, 6.0, 6.243], [5.683, 2.204, 10.516], [4.971, 0.527, 5.536], [4.534, 10.153, 10.416], [1.742, 9.541, 5.344], [7.299, 4.049, 11.426], [8.966, 5.626, 8.238], [0.341, 6.837, 9.924], [1.031, 7.559, 14.6], [0.643, 9.047, 7.701], [0.4, 2.81, 6.464], [9.887, 0.978, 10.085], [2.182, 4.626, 6.005], [6.353, 8.146, 9.674], [2.132, 7.159, 15.784], [7.006, 9.18, 5.291], [5.868, 2.868, 5.98], [1.496, 6.551, 7.774], [10.315, 5.756, 5.945], [3.402, 9.048, 10.857], [6.921, 0.149, 9.428], [8.16, 8.385, 6.124], [5.813, 3.507, 11.776], [5.699, 0.515, 14.744], [10.125, 0.452, 6.073], [8.85, 5.644, 6.614], [2.912, 1.939, 10.35], [0.329, 9.528, 6.163], [2.364, 8.439, 9.733], [4.987, 1.571, 8.04], [8.684, 2.011, 10.552], [4.053, 7.77, 11.588], [9.874, 1.693, 7.045], [0.557, 1.433, 11.124], [9.568, 9.95, 10.39], [2.157, 7.042, 5.266], [6.417, 0.307, 12.157], [5.91, 0.437, 10.639], [9.688, 4.427, 10.313], [9.467, 3.488, 12.732], [5.635, 9.435, 7.456], [4.702, 1.822, 6.447], [6.578, 3.609, 8.342], [3.113, 8.473, 7.318], [8.845, 3.462, 11.246], [-0.092, 1.75, 14.44], [1.97, 3.516, 8.353], [2.69, 3.46, 9.771], [10.328, 1.296, 8.53], [8.047, 4.34, 6.15], [5.339, 2.832, 8.977], [7.188, 3.207, 6.872], [5.518, 9.542, 5.842], [3.142, 2.507, 21.772], [10.141, 1.036, 23.165], [1.442, 8.062, 17.994], [6.637, 2.506, 21.777], [4.886, 4.994, 23.542], [4.892, 7.435, 23.593], [4.786, 9.053, 19.959], [4.893, 10.243, 23.538], [2.451, 4.674, 14.062], [8.455, 9.225, 20.002], [0.039, 9.444, 17.614], [10.054, 10.39, 19.42], [8.496, 9.997, 15.593], [9.984, 5.258, 19.508], [10.138, 5.034, 21.585], [10.136, 7.758, 21.78], [10.146, 10.285, 21.581], [8.429, 3.78, 19.988], [1.394, 10.24, 23.536], [3.186, 10.687, 19.475], [3.138, 5.035, 21.586], [4.768, 8.093, 18.182], [10.139, 2.509, 21.779], [6.768, 5.156, 19.504], [3.677, 2.992, 15.66], [3.139, 7.755, 21.782], [8.387, 4.994, 23.541], [1.112, 3.979, 16.145], [6.644, 7.754, 21.774], [2.027, 2.649, 14.691], [6.408, 6.618, 15.333], [3.082, 1.715, 18.222], [1.393, 2.182, 23.588], [3.142, 1.036, 23.163], [3.342, 5.167, 19.504], [8.385, 7.438, 23.6], [8.38, 1.191, 19.662], [1.205, 1.079, 19.566], [9.927, 1.422, 17.618], [3.145, 10.28, 21.582], [6.64, 6.288, 23.169], [8.388, 3.624, 22.067], [3.118, 4.216, 17.817], [5.559, 8.225, 16.134], [5.046, 1.06, 19.482], [8.344, 6.302, 19.485], [6.638, 1.038, 23.168], [8.389, 8.874, 22.065], [4.896, 3.949, 19.932], [1.387, 4.99, 23.541], [8.393, 10.247, 23.533], [0.249, 6.406, 17.969], [9.72, 5.269, 16.245], [1.389, 8.871, 22.065], [6.823, 3.901, 17.94], [5.273, 6.367, 19.049], [2.057, 4.432, 10.83], [4.887, 2.187, 23.595], [4.888, 3.626, 22.067], [4.892, 8.872, 22.066], [1.383, 7.433, 23.594], [6.64, 10.284, 21.584], [10.134, 6.286, 23.17], [6.726, 10.493, 19.553], [7.981, 6.16, 16.38], [1.39, 3.624, 22.065], [3.136, 6.286, 23.172], [6.511, 9.192, 18.09], [8.387, 2.187, 23.594], [6.64, 5.032, 21.586], [8.33, 2.575, 18.236], [3.155, 9.36, 17.897], [-0.192, 6.538, 14.881], [-0.192, 8.24, 11.433], [6.881, 1.222, 17.456], [1.262, 8.876, 19.852], [9.815, 3.985, 17.951], [1.597, 1.314, 16.217], [6.713, 10.055, 16.218], [1.429, 4.208, 19.836], [2.842, 5.81, 12.21], [4.916, 2.68, 17.567], [4.909, 5.476, 15.796], [8.838, 3.707, 15.309], [5.593, 2.618, 13.077], [2.468, 1.786, 12.969], [2.991, 6.829, 18.411], [-0.077, 10.627, 15.877], [4.933, 4.824, 11.728], [2.969, 5.167, 15.966], [6.331, 6.75, 11.336], [6.664, 6.968, 13.468], [2.33, 10.044, 11.627], [1.329, 2.548, 17.884]]}, "run_times": ["melt and quench of 2 cells with the learned potential PET-MAD, 64 runs (166 atoms): 3,130 to 5,239 s each on 4 vCPUs (AMD EPYC, Intel Xeon).", "r²SCAN relaxation in VASP, 128 runs (166 atoms): 823 to 12,157 s each on 16 vCPUs (AMD EPYC, Intel Xeon).", "HSE06 single point in VASP, 4 runs (166 atoms): 1,653 to 2,322 s each on 16 vCPUs (AMD EPYC, Intel Xeon)."]}